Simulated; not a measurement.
{"formula": "Ag2ZnSiTe4", "space_group": "I-4", "property": "point defect", "of": {"defect": "N on Te's site"}, "method": {"name": "HSE06 supercell at one k-point, with the atoms held where r²SCAN+rVV10 left them after a search in PBEsol, and corrected for its size", "program": "VASP 6.6.1, with our DFT code for the band gap and the permittivities, and pydefect 0.10.1 for the correction", "known_error": "Only two deep acceptors' levels were checked, which were 0.06 and 0.13 eV deeper than measured."}, "notes": ["Charges from +1 to −1 were calculated, in a supercell of 48 atoms whose images lie 11.6 Å apart. There, at one mean-value k-point, away from Γ, VASP relaxed seven defect structures with PBEsol, and then, with r²SCAN+rVV10, the best at each charge that the defect held. A relaxation stops, often at its first step in the second functional, once it is predicted to gain under 4 meV more in the first or 8 meV in the second, and that gain is counted. One that runs out of steps may have up to 50 meV left. The size correction (after Kumagai and Oba) uses a static permittivity of 11.1 to 11.2 by axis.", "Only the nearest neighbours are listed, so longer bonds may be left out.", "A shallow level's depth isn't the hybrid's own, since the model takes its mass and permittivity from the study in r²SCAN.", "The remaining notes are on the crystal's structure and ground state.", "r²SCAN+rVV10 puts Cu's and Ag's filled d levels too high, so such a compound's gap is typically 0.6 to 1.1 eV too narrow, and can close.", "With spin–orbit coupling a gap in r²SCAN+rVV10 is usually too narrow, so it needn't be nearer the real one than the gap without."], "caution": "Some of these results are doubtful; see the notes after them.", "values": {"host_band_gap_eV": 1.56, "stable_charges": [0, -1], "transition_levels": [{"charges": "0/-1", "above_valence_band_eV": 0.04, "below_conduction_band_eV": 1.51, "kind": "shallow acceptor"}]}, "structure": {"cell": {"a": 6.303, "c": 11.82}, "sites": [["Ag", "2a", 0, 0, 0], ["Ag", "2c", 0, 0.5, 0.25], ["Zn", "2b", 0, 0, 0.5], ["Si", "2d", 0, 0.5, 0.75], ["Te", "8g", 0.2242, 0.2593, 0.627]], "relaxed_in": "r²SCAN+rVV10", "starting_structure": "a calculated one, made by putting other elements into a structure from the Materials Project or the Crystallography Open Database and relaxing it with the learned potential PET-OMat"}, "ground_state": {"method": "r²SCAN+rVV10", "program": "our DFT code", "energy_above_hull_meV_per_atom": 0, "magnetic_order": "none"}, "notes_on_the_results": {"notes": ["VASP then ran HSE06 on two of the defect's structures and on the perfect cell, with the atoms held. Those are the states that were stable in r²SCAN or might become so, and the hybrid hasn't tested any other charge. The valence-band top is the perfect cell's highest level, moved by r²SCAN's step from its k-point to the true top, and the gap of 1.6 eV is HSE06's by our DFT code. These values leave out spin–orbit coupling, which narrows the ground state's gap by 0.18 eV.", "As the Fermi level rises through the gap, the defect's charge goes from 0 to −1. (0/−1) is shallow: no deeper state of its hole was found, and a hydrogen-like model with a calculated band mass of 0.4 free-electron masses binds it by roughly 0.044 eV. No positive state was found to be stable in the gap.", "Counting from the valence-band top, the study from r²SCAN+rVV10's energies, in the same gap, has (0/−1) shallow, about 0.044 eV from the valence-band top by a hydrogen-like model.", "At a charge of −1, it has 1 Si at 1.68 Å, 1 Zn at 1.95 Å and 2 Ag at 2.25 to 2.29 Å, where Te had 1 Si at 2.53 Å, 1 Zn at 2.63 Å and 2 Ag at 2.75 to 2.79 Å, and lies 0.5 Å off the site, and 2 Ag atoms have moved 0.8 to 0.9 Å towards the defect's site.", "In HSE06 some of the charge is in a band at a charge of 0, so that state is left out.", "These further numbers aren't settled. A state at a charge of 0 isn't counted, since some of the charge is in a band. If it is counted, then by HSE06's own states, at 0 and −1, (0/−1) lies 0.08 eV inside the valence band. The energy of so spread a hole depends on the cell. At its one k-point, the perfect crystal's highest filled level lies 0.28 eV below the valence-band top, and the hole gains up to 0.09 eV by exchange with itself."]}, "run_times": {"this_property": ["Our DFT code, r²SCAN single point, 2 runs (8 atoms): 7 s (36 k-points) and 16 s (200 k-points) on 4 vCPUs (Intel Xeon).", "Our DFT code, r²SCAN single point with band energies, 3 runs (8 atoms): from 10 s (75 k-points, bands at 4 k-points) to 23 s (36 k-points, bands at 62 k-points) on 4 vCPUs (Intel Xeon), summing to 44 s.", "Our DFT code, HSE06 single point with band energies (8 atoms, 75 k-points, bands at 4 k-points): 75 s on 16 vCPUs (Intel Xeon).", "Our DFT code, r²SCAN DFPT Γ-point phonons, permittivity and Born charges with their ground state (8 atoms, 5×5×5 k-mesh, 6×6×6 k-mesh for the field's response in a reduced basis): 12 min on 16 vCPUs (Intel Xeon).", "pydefect, finite-size charge corrections, 7 runs: 2 s each on 4 vCPUs (Intel Xeon), summing to 14 s.", "Its runs, timed or not, include those on the perfect crystal, and the semilocal search for the defect's structures."]}}